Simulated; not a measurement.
{"formula": "Ca2MgSbO6", "space_group": "P2_1/c", "property": "phonon spectrum", "method": {"name": "harmonic phonons by finite displacements in r²SCAN", "program": "The DFT code for the forces and phonopy 4.13 for the interpolation, with our own scripts for the force constants and sums", "known_error": "In our tests on crystals that r²SCAN makes magnetic metals, the highest optical frequency at Γ, without any longitudinal shift, was typically 4% from the measured one and at worst 19% (12 crystals), but it gave a stable ferromagnet (hcp Co) a large imaginary mode in two programs."}, "notes": ["The force constants are from frozen waves at 8 distinct wavevectors, on a superlattice that is at least 10 Å across.", "The electrons are smeared by 0.15 eV, which weakens any anomaly that comes from the Fermi surface.", "The sums over the modes are given whether or not the crystal survives to each temperature, and leave out anharmonicity, thermal expansion, the electrons' part and the spins' part.", "The k-points can move a metal's low modes far: in our tests a denser mesh raised one by half in one metal, and made a large imaginary one real in another.", "The spectrum is that of this magnetic state, and weak moments that the real metal lacks could hide an instability.", "An instability that the Fermi surface causes between the calculated wavevectors could be missed, as could a weak one to a uniform strain.", "The Debye temperature is that of a Debye spectrum with the same mean frequency, and can lie far from the usual one, which rests on the sound waves.", "The dispersion's lines are in the reciprocal axes of the conventional cell, and run from Γ up to the wave that doubles the primitive cell. A point with * is interpolated, which is least sure for the lowest branches, and can make a real mode imaginary.", "Wavevectors q are in the reciprocal axes of the conventional cell.", "The values leave out spin–orbit coupling.", "The remaining notes are on the crystal's structure and ground state.", "r²SCAN can give a metal moments that are too large, or that the real one lacks, and can choose the wrong order."], "caution": "Some of these results are doubtful; see the notes after them.", "values": {"has_imaginary_modes": false, "highest_frequency_cm-1": 698, "optical_frequencies_at_gamma_cm-1": [95, 101, 138, 143, 145, 149, 149, 163, 165, 172, 176, 177, 189, 190, 190, 191, 215, 223, 225, 233, 235, 241, 249, 252, 272, 275, 277, 277, 283, 287, 307, 326, 331, 341, 341, 346, 350, 365, 368, 380, 380, 397, 414, 415, 445, 526, 527, 535, 568, 609, 614, 620, 625, 628, 631, 655, 698], "frequencies_at_zone_boundary_cm-1": {"q = (0, 0, 1/2)": [68, 68, 73, 73, 114, 114, 138, 138, 157, 157, 166, 166, 170, 170, 182, 182, 187, 187, 209, 209, 223, 223, 231, 231, 254, 254, 255, 255, 266, 266, 279, 279, 296, 296, 323, 323, 343, 343, 348, 348, 366, 366, 381, 381, 404, 404, 429, 429, 528, 528, 555, 555, 611, 611, 617, 617, 628, 628, 683, 683], "q = (0, 1/2, 1/2)": [76, 76, 98, 98, 111, 111, 141, 141, 144, 144, 162, 162, 170, 170, 192, 192, 198, 198, 218, 218, 223, 223, 225, 225, 239, 239, 268, 268, 280, 280, 295, 295, 308, 308, 329, 329, 329, 329, 361, 361, 366, 366, 374, 374, 397, 397, 418, 418, 540, 540, 559, 559, 605, 605, 607, 607, 639, 639, 665, 665], "q = (1/2, 0, 0)": [84, 86, 89, 98, 105, 114, 122, 133, 143, 146, 160, 160, 173, 182, 185, 187, 190, 194, 196, 198, 208, 215, 224, 232, 242, 250, 261, 263, 275, 283, 290, 305, 312, 317, 324, 328, 330, 346, 353, 357, 357, 367, 368, 382, 390, 392, 417, 427, 541, 544, 558, 559, 594, 595, 611, 612, 645, 648, 665, 670], "q = (1/2, 0, 1/2)": [86, 86, 96, 96, 116, 116, 131, 131, 138, 138, 147, 147, 170, 170, 182, 182, 198, 198, 205, 205, 213, 213, 227, 227, 237, 237, 266, 266, 270, 270, 287, 287, 319, 319, 328, 328, 339, 339, 348, 348, 367, 367, 374, 374, 396, 396, 431, 431, 546, 546, 552, 552, 596, 596, 624, 624, 638, 638, 668, 668], "q = (1/2, 1/2, 1/2)": [87, 87, 94, 94, 126, 126, 149, 149, 150, 150, 159, 159, 160, 160, 167, 167, 195, 195, 209, 209, 227, 227, 235, 235, 252, 252, 268, 268, 274, 274, 291, 291, 302, 302, 336, 336, 337, 337, 357, 357, 368, 368, 372, 372, 384, 384, 440, 440, 530, 530, 579, 579, 609, 609, 621, 621, 627, 627, 650, 650], "q = (0, 1/2, 0)": [91, 91, 101, 101, 128, 128, 135, 135, 153, 153, 160, 160, 164, 164, 176, 176, 196, 196, 210, 210, 223, 223, 232, 232, 252, 252, 254, 254, 279, 279, 298, 298, 305, 305, 323, 323, 330, 330, 343, 343, 368, 368, 391, 391, 408, 408, 417, 417, 538, 538, 554, 554, 605, 605, 624, 624, 628, 628, 666, 666], "q = (1/2, 1/2, 0)": [93, 93, 110, 110, 122, 122, 127, 127, 136, 136, 149, 149, 170, 170, 186, 186, 194, 194, 210, 210, 217, 217, 230, 230, 254, 254, 264, 264, 278, 278, 294, 294, 308, 308, 318, 318, 344, 344, 350, 350, 368, 368, 372, 372, 404, 404, 428, 428, 537, 537, 568, 568, 611, 611, 621, 621, 626, 626, 651, 651]}, "dispersion_cm-1": {"(ζ, 0, 0)": {"ζ = 0": [0, 0, 0, 95, 101, 138, 143, 145, 149, 149, 163, 165, 172, 176, 177, 189, 190, 190, 191, 215, 223, 225, 233, 235, 241, 249, 252, 272, 275, 277, 277, 283, 287, 307, 326, 331, 341, 341, 346, 350, 365, 368, 380, 381, 397, 414, 415, 445, 526, 527, 535, 568, 609, 614, 620, 625, 628, 631, 655, 698], "ζ = 1/4*": [57, 64, 91, 104, 113, 122, 137, 144, 144, 150, 150, 159, 169, 170, 181, 184, 187, 194, 204, 211, 212, 224, 229, 232, 240, 241, 260, 265, 265, 278, 280, 296, 302, 314, 325, 326, 338, 342, 352, 353, 360, 360, 370, 383, 396, 421, 423, 426, 536, 539, 545, 552, 602, 608, 616, 621, 635, 638, 661, 687], "ζ = 1/2": [84, 86, 89, 98, 105, 114, 122, 133, 143, 146, 160, 160, 173, 182, 185, 187, 190, 194, 196, 198, 208, 215, 224, 232, 242, 250, 261, 263, 275, 283, 290, 305, 312, 317, 324, 328, 330, 346, 353, 357, 357, 367, 368, 382, 390, 392, 417, 427, 541, 544, 558, 559, 594, 595, 611, 612, 645, 648, 665, 670]}, "(0, ζ, 0)": {"ζ = 0": [0, 0, 0, 95, 101, 138, 143, 145, 149, 149, 163, 165, 172, 176, 177, 189, 190, 190, 191, 215, 223, 225, 233, 235, 241, 249, 252, 272, 275, 277, 277, 283, 287, 307, 326, 331, 341, 341, 346, 350, 365, 368, 380, 381, 397, 414, 415, 445, 526, 527, 535, 568, 609, 614, 620, 625, 628, 631, 655, 698], "ζ = 1/4*": [50, 55, 93, 104, 123, 127, 137, 142, 144, 156, 159, 162, 163, 167, 181, 184, 192, 197, 202, 204, 220, 225, 233, 235, 247, 251, 255, 263, 274, 278, 286, 290, 292, 308, 320, 331, 332, 340, 343, 348, 367, 370, 381, 389, 399, 411, 418, 436, 534, 536, 539, 556, 612, 617, 619, 623, 626, 629, 652, 689], "ζ = 1/2": [91, 91, 101, 101, 128, 128, 135, 135, 153, 153, 160, 160, 164, 164, 176, 176, 196, 196, 210, 210, 223, 223, 232, 232, 252, 252, 254, 254, 279, 279, 298, 298, 305, 305, 323, 323, 330, 330, 343, 343, 368, 368, 391, 391, 408, 408, 417, 417, 538, 538, 554, 554, 605, 605, 624, 624, 628, 628, 666, 666]}, "(0, 0, ζ)": {"ζ = 0": [0, 0, 0, 95, 101, 138, 143, 145, 149, 149, 163, 165, 172, 176, 177, 189, 190, 190, 191, 215, 223, 225, 233, 235, 241, 249, 252, 272, 275, 277, 277, 283, 287, 307, 326, 331, 341, 341, 346, 350, 365, 368, 380, 381, 397, 414, 415, 445, 526, 527, 535, 568, 609, 614, 620, 625, 628, 631, 655, 698], "ζ = 1/4*": [37, 40, 66, 92, 93, 133, 140, 143, 148, 154, 162, 162, 173, 174, 178, 187, 189, 189, 204, 221, 221, 224, 230, 234, 236, 253, 255, 268, 269, 273, 280, 283, 285, 304, 322, 327, 341, 345, 347, 351, 366, 374, 374, 374, 407, 410, 415, 441, 527, 528, 540, 567, 609, 613, 615, 623, 626, 630, 667, 694], "ζ = 1/2": [68, 68, 73, 73, 114, 114, 138, 138, 157, 157, 166, 166, 170, 170, 182, 182, 187, 187, 209, 209, 223, 223, 231, 231, 254, 254, 255, 255, 266, 266, 279, 279, 296, 296, 323, 323, 343, 343, 348, 348, 366, 366, 381, 381, 404, 404, 429, 429, 528, 528, 555, 555, 611, 611, 617, 617, 628, 628, 683, 683]}}, "density_of_states": {"bin_width_cm-1": 40, "percent_of_modes": [0, 2, 6, 11, 12, 10, 9, 8, 9, 8, 5, 0, 0, 6, 1, 9, 3, 1]}, "mean_frequency_cm-1": 317, "mean_frequency_by_element_cm-1": {"Ca": 186, "Mg": 293, "Sb": 192, "O": 386}, "debye_temperature_of_the_mean_frequency_K": 609, "widest_gap_cm-1": 81, "branch_groups": [{"branches": 48, "range_cm-1": [0, 445], "kinetic_energy_percent": {"O": 51, "Ca": 25, "Mg": 12, "Sb": 12}}, {"branches": 4, "range_cm-1": [526, 579], "kinetic_energy_percent": {"O": 98}}, {"branches": 8, "range_cm-1": [594, 698], "kinetic_energy_percent": {"O": 94}}], "zero_point_energy_meV_per_atom": 59.0, "vibrational_free_energy_meV_per_atom": {"50 K": 59, "100 K": 57, "200 K": 48, "298 K": 30, "600 K": -61, "1000 K": -239}, "vibrational_entropy_J_per_K_mol_atoms": {"50 K": 1.0, "100 K": 4.8, "200 K": 13.5, "298 K": 20.9, "600 K": 36.3, "1000 K": 48.6}, "isochoric_heat_capacity_J_per_K_mol_atoms": {"50 K": 2.7, "100 K": 8.7, "200 K": 16.5, "298 K": 20.1, "600 K": 23.5, "1000 K": 24.4}, "isochoric_specific_heat_at_298_K_J_per_g_K": 0.624, "mean_on_site_force_constant_N_per_m": {"Ca": 91, "Mg": 132, "Sb": 404, "O": 168}, "rms_displacement_along_one_axis_at_298_K_Å": {"Ca": 0.09, "Mg": 0.077, "Sb": 0.067, "O": 0.092}, "rms_displacement_along_one_axis_at_0_K_Å": {"Ca": 0.051, "Mg": 0.051, "Sb": 0.032, "O": 0.06}, "rms_displacement_by_axis_at_298_K_Å": {"Ca": {"a": 0.089, "b": 0.085, "c": 0.094}, "Mg": {"a": 0.08, "b": 0.078, "c": 0.075}, "Sb": {"a": 0.064, "b": 0.066, "c": 0.068}, "O": {"a": 0.089, "b": 0.09, "c": 0.095}}}, "structure": {"cell": {"a": 5.478, "b": 5.64, "c": 9.398, "beta": 124.52}, "sites": [["Ca", "4e", 0.2288, 0.053, 0.7459], ["Mg", "2a", 0, 0, 0], ["Sb", "2d", 0.5, 0, 0.5], ["O", "4e", 0.1646, 0.2001, 0.4531], ["O", "4e", 0.2503, 0.7161, 0.4465], ["O", "4e", 0.3516, 0.0304, 0.2546]], "relaxed_in": "r²SCAN", "starting_structure": "a calculated one from the Alexandria database"}, "ground_state": {"method": "r²SCAN", "program": "dft", "energy_above_hull_meV_per_atom": 75, "magnetic_order": "ferromagnetic", "kind_of_order_is_decided_in_this_method": false}, "notes_on_the_results": {"notes": ["The zone's boundary is listed only where a wave doubles the cell. The softest mode there has 48% of its kinetic energy on Sb, 30% on O and 20% on Ca.", "It's calculated as a metal, without LO–TO splitting, so if the real crystal has a gap, the top of each band of modes may be too low.", "The forces are those of its calculated ferromagnetic order at 0 K.", "The remaining notes are on the crystal's structure and ground state.", "The magnetic order is undecided, since the lowest states are too close to rank with confidence.", "The crystal's carriers and moments are those of holes in its anions' p bands. A functional without exact exchange spreads such holes too far, and so can a hybrid on the same symmetric structure. A real crystal would probably trap them, on single anions or in bonds between two, and not be a magnetic metal."]}, "run_times": {"this_property": ["r²SCAN single point, 145 runs (spin-polarised): from 23 s (20 atoms, 192 k-points) to 3.1 min (40 atoms, 96 k-points) on 16 vCPUs, summing to 3.0 h.", "phonopy, phonon spectrum and thermal properties from given force constants (20 atoms): 2 s on 4 vCPUs (AMD EPYC).", "phonopy, phonon density of states from given force constants (20 atoms): 1 s on 4 vCPUs (AMD EPYC).", "phonopy, phonon dispersion from given force constants (20 atoms): 2 s on 4 vCPUs (AMD EPYC).", "Together these used 49 vCPU-hours."]}}